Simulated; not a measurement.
{"formula": "Cd4Te3Se", "space_group": "P-43m", "property": "dielectric response", "method": {"name": "r²SCAN perturbation theory for the field, and r²SCAN+rVV10 finite displacements for the vibrations, at 0 K", "program": "dft", "known_error": "In our tests against measurements, in r²SCAN, electronic permittivities of main-group and closed-shell compounds were typically 4% too high (65 crystals), and static ones under 20 were 4% off (85, mostly measured at room temperature)."}, "notes": ["In our tests on crystals that have gaps under 1.5 eV and no Pb or Bi, the electronic permittivity was up to 40% off.", "The indices and the reflectance, at normal incidence, hold well below the gap and above the vibrations, and the polarisability is by Clausius and Mossotti's relation.", "Tensors have x along a and y in the plane of a and b, and a Born tensor is that of the atom at its site's listed position, with a row for each direction of the field.", "The listed frequencies are harmonic, at Γ and transverse, with each degenerate set given once. Stability away from Γ wasn't calculated.", "The static permittivity is for a cell that keeps its shape, so it leaves out any part from a piezoelectric strain.", "The values leave out spin–orbit coupling.", "The remaining notes are on the crystal's structure and ground state.", "Without spin–orbit coupling, a narrow gap in r²SCAN+rVV10 of a compound of Sb, Te, Hg or Tl can be too wide as well as too narrow.", "With spin–orbit coupling a gap in r²SCAN+rVV10 is usually too narrow, so it needn't be nearer the real one than the gap without."], "caution": "Some of these results are doubtful; see the notes after them.", "values": {"static_permittivity": 10.5, "electronic_permittivity": 7.32, "ionic_permittivity": 3.13, "refractive_index": 2.71, "principal_refractive_indices": [2.706, 2.706, 2.706], "birefringence": 0.0, "reflectance_below_the_gap": 0.212, "electronic_polarisability_Å3_per_formula_unit": 42.7, "static_permittivity_tensor": [[10.5, 0, 0], [0, 10.5, 0], [0, 0, 10.5]], "electronic_permittivity_tensor": [[7.32, 0, 0], [0, 7.32, 0], [0, 0, 7.32]], "born_charges_e": [{"site": "Cd", "mean": 2.23, "tensor": [[2.23, 0.03, 0.03], [0.03, 2.23, 0.03], [0.03, 0.03, 2.23]]}, {"site": "Te", "mean": -2.14, "tensor": [[-1.95, 0, 0], [0, -2.24, 0], [0, 0, -2.24]]}, {"site": "Se", "mean": -2.51}], "infrared_active_frequencies_cm-1": [34, 138, 144, 168], "permittivity_that_each_adds": [0.0, 0.37, 2.22, 0.55], "other_optical_frequencies_cm-1": [34, 132, 132, 151], "highest_polar_longitudinal_frequency_cm-1": 182}, "structure": {"cell": {"a": 6.414}, "sites": [["Cd", "4e", 0.2409, 0.2409, 0.2409], ["Te", "3c", 0, 0.5, 0.5], ["Se", "1a", 0, 0, 0]], "relaxed_in": "r²SCAN+rVV10", "starting_structure": "an ordered model of a disordered alloy, made by putting other elements into a structure from the Materials Project or the Crystallography Open Database and relaxing it with the learned potential PET-OMat"}, "ground_state": {"method": "r²SCAN+rVV10", "program": "dft", "energy_above_hull_meV_per_atom": 11, "magnetic_order": "none"}, "notes_on_the_results": {"notes": ["The least direct gap is only 1.02 eV in r²SCAN, whose gaps are usually too narrow, so the electronic permittivity and the figures that follow from it may be too large. In our tests r²SCAN's ε∞ was 7% above measurement in GaAs, but 29% in Cu₂O, whose band edge has d states.", "Of the 3.13 that the ions add to the mean permittivity, 2.22 comes from the vibration at 144 cm⁻¹ (kinetic energy 48% Cd and 48% Te), 0.55 from that at 168 cm⁻¹ (70% Se and 26% Cd) and 0.37 from that at 138 cm⁻¹ (84% Te and 10% Cd). The polar vibrations' mean frequency, weighted by what each adds and taken over inverse squares, is 147 cm⁻¹.", "The lowest optical vibration's kinetic energy is 66% Cd, 22% Te and 12% Se, and the highest one's 70% Se and 26% Cd."]}, "run_times": {"this_property": ["r²SCAN+rVV10 finite-difference Γ-point phonons with their ground state (8 atoms, 5×5×5 k-mesh): 41 s on 16 vCPUs (AMD EPYC).", "r²SCAN DFPT permittivity and Born charges with their ground state (8 atoms, 5×5×5 k-mesh, 7×7×7 k-mesh for the density and further k-points of its own for the field's response): 41 s on 16 vCPUs (AMD EPYC).", "Together these used 22 vCPU-minutes."]}}